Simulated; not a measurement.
{"material": "amorphous Al₅₆Hf₄₄ oxynitride with 5% N", "family": "amorphous high-κ oxides", "design": {"base": "Al", "second": "Hf", "second_percent": 44, "third": null, "third_percent": 0, "fourth": null, "fourth_percent": 0, "nitrogen": 5}, "nominal_atomic_percent": {"Al": 20.91, "Hf": 16.43, "N": 3.13, "O": 59.53}, "method": "One cell of this glass, which learned potentials quenched from the melt and DFT then relaxed. One cell's values scatter about the glass's. Springs kept the hot anions from pairing. So fast a quench leaves more disorder than a real glass has, and the composition may really crystallise or unmix. VASP then calculated the cells in r²SCAN+rVV10 at one k-point, without spin. A cell counts as relaxed if no force is over 0.15 eV/Å. A learned potential proposes how the ions follow a strain or a field, and directions in which it slides are pinned. That can leave one cell's modulus a fifth too high. The moduli are Voigt's averages, an upper bound. Neighbours are counted within 1.32 times the cation's usual distance to its three nearest anions, and their means are over the cations. The mean bond length averages each kind of bond's median. The formation energy is from the elements' crystals and molecules, whose runs had their own cutoff and k-meshes, with no correction. The electrons' responses are plain r²SCAN's. The spectrum is of independent electrons on a finer mesh, with the empty bands raised by HSE06's shift. Tauc's line is fitted where α is 30,000 to 200,000 per cm, and no gap is given where it ends well below the cells' lowest transitions. The index is at 633 nm, from ε∞ in a finite field, with that spectrum's dispersion.", "check_against_measurements": {"summary": "Against measurements on dense films and bulk glasses of oxides and oxynitrides, this method's mean error, and its root-mean-square error in a change, were: density 1% low and 5% (45 cases); Young's modulus 18% low and 21% (29 cases); index 1% high and 3% (34 cases); dielectric constant κ 3% low and 37% (76 cases); Tauc gap 13% low and 23% (31 cases, and 1 with no value). Over amorphous materials of all sorts, they were 1% high and 2% for 50 bond lengths, and 1% high and 13% for 53 coordination numbers. No formation energy or thermal conductivity was compared.", "properties": {"density": {"bar": "met", "least_change_taken_as_resolved": "12%"}, "Young's modulus": {"bar": "missed, with an error in a change of 21% (23% among films), against a bar of 11% and 64% for predicting no change", "least_change_taken_as_resolved": "26%"}, "refractive index": {"bar": "missed, with an error in a change of 4.1% among films, against a bar of 3.5% and 19% for predicting no change", "least_change_taken_as_resolved": "7%"}, "dielectric constant κ": {"bar": "missed, with an error in a change of 37% (45% among films), against a bar of 15% and 90% for predicting no change", "least_change_taken_as_resolved": "57%"}, "Tauc gap": {"bar": "missed, with an error in a change of 23%, against a bar of 9% and 39% for predicting no change", "least_change_taken_as_resolved": "26%"}, "mean bond length": {"bar": "missed, with an error in a change of 2.7% among films, against a bar of 2% and 22% for predicting no change", "least_change_taken_as_resolved": "4%"}, "mean coordination number": {"bar": "missed, with an error in a change of 13% (15% among films), against a bar of 10% and 69% for predicting no change", "least_change_taken_as_resolved": "17%"}}}, "atoms_in_the_cell": {"Al": 21, "Hf": 16, "N": 3, "O": 59}, "density_g_per_cm3": 6.65, "youngs_modulus_gpa": 175.035, "mean_coordination": 5.568, "mean_bond_length_angstrom": 1.981, "formation_energy_ev_per_atom": -3.35, "bulk_modulus_gpa": 134.075, "shear_modulus_gpa": 68.244, "failures": [], "structure_from_the_learned_potential": {"cubic_cell_side_angstrom": 10.355, "positions_angstrom": {"Al": [[5.895, 5.496, 0.456], [9.093, 8.703, 9.293], [10.01, 0.118, 6.73], [4.803, 6.118, 7.978], [1.196, 7.869, 9.99], [2.729, 4.894, 9.565], [3.995, 1.087, 8.632], [3.073, 5.697, 5.904], [8.861, 6.187, 0.954], [1.441, 8.96, 2.446], [6.284, 0.739, 2.747], [6.212, 5.332, 5.542], [10.232, 6.659, 5.997], [1.52, 3.184, 1.728], [1.44, 6.018, 3.479], [4.274, 3.014, 1.762], [5.923, 3.176, 7.457], [9.448, 8.349, 3.377], [3.794, 7.133, 0.701], [4.427, 2.767, 4.819], [9.834, 4.219, 3.432]], "Hf": [[5.197, 9.941, 5.524], [1.187, 0.5, 9.6], [3.761, 10.046, 1.486], [2.319, 3.042, 7.09], [9.092, 1.185, 1.632], [2.481, 8.749, 6.803], [5.444, 8.968, 8.58], [6.78, 8.328, 1.231], [4.755, 7.363, 3.742], [1.549, 1.342, 4.269], [8.022, 5.727, 8.403], [9.821, 3.25, 9.368], [7.75, 0.827, 8.955], [8.941, 2.686, 6.102], [6.916, 3.975, 2.961], [7.622, 8.095, 6.311]], "N": [[7.303, 6.496, 0.003], [8.324, 2.166, 10.309], [6.288, 8.348, 4.843]], "O": [[3.875, 7.713, 8.038], [4.071, 10.081, 7.391], [4.934, 1.327, 1.698], [2.643, 2.439, 2.836], [3.63, 8.683, 5.109], [0.65, 2.103, 0.507], [3.212, 5.107, 7.776], [9.047, 4.059, 7.657], [0.187, 5.444, 4.681], [5.682, 0.65, 9.204], [2.214, 6.517, 10.314], [9.348, 7.997, 5.113], [10.192, 9.89, 2.811], [8.434, 3.749, 4.518], [3.145, 7.979, 2.179], [9.943, 1.419, 8.07], [7.575, 10.139, 1.859], [8.368, 7.565, 2.231], [6.557, 9.766, 7.022], [3.15, 3.979, 5.497], [5.619, 1.136, 4.394], [6.15, 4.749, 8.188], [4.46, 5.826, 9.847], [2.995, 3.796, 0.695], [0.029, 2.462, 2.974], [8.637, 4.886, 2.229], [7.355, 9.107, 9.72], [0.697, 2.661, 5.812], [4.321, 2.619, 7.857], [8.919, 9.444, 7.678], [3.202, 1.55, 5.39], [3.169, 0.741, 10.192], [5.373, 9.296, 2.591], [2.199, 1.253, 8.038], [9.434, 6.966, 7.609], [9.886, 7.525, 10.354], [7.532, 2.06, 2.696], [1.662, 9.259, 0.684], [7.665, 5.979, 6.224], [6.166, 5.713, 3.852], [1.663, 6.907, 6.31], [5.271, 6.714, 1.727], [4.935, 3.47, 3.322], [1.425, 3.813, 8.823], [5.836, 3.589, 5.736], [9.391, 5.049, 9.99], [7.312, 2.11, 7.414], [0.649, 7.505, 3.0], [9.041, 0.836, 5.486], [5.86, 3.928, 1.143], [6.441, 7.291, 7.951], [3.047, 6.17, 4.121], [4.679, 8.645, 0.135], [1.151, 10.042, 5.887], [9.6, 10.215, 10.17], [1.238, 8.947, 8.561], [2.447, 10.266, 3.058], [4.78, 6.188, 6.102], [0.952, 4.754, 2.361]]}}, "structure_relaxed_by_dft": {"cubic_cell_side_angstrom": 10.325, "positions_angstrom": {"Al": [[5.878, 5.476, 0.465], [9.116, 8.615, 9.166], [9.987, 0.143, 6.676], [4.796, 6.101, 7.944], [1.19, 7.838, 9.991], [2.735, 4.879, 9.538], [3.974, 1.087, 8.628], [3.064, 5.676, 5.887], [8.84, 6.176, 0.957], [1.448, 8.924, 2.455], [6.281, 0.715, 2.738], [6.247, 5.323, 5.534], [10.146, 6.626, 6.012], [1.522, 3.176, 1.727], [1.43, 6.002, 3.489], [4.266, 2.995, 1.749], [5.916, 3.151, 7.428], [9.412, 8.335, 3.375], [3.786, 7.102, 0.714], [4.415, 2.767, 4.79], [9.801, 4.213, 3.427]], "Hf": [[5.137, 9.956, 5.521], [1.165, 0.495, 9.573], [3.754, 10.017, 1.49], [2.32, 3.037, 7.078], [9.075, 1.179, 1.618], [2.455, 8.712, 6.79], [5.415, 8.935, 8.558], [6.772, 8.301, 1.198], [4.759, 7.338, 3.748], [1.544, 1.335, 4.256], [7.988, 5.71, 8.394], [9.792, 3.242, 9.329], [7.745, 0.785, 8.936], [8.912, 2.678, 6.08], [6.895, 3.952, 2.953], [7.59, 8.125, 6.295]], "N": [[7.276, 6.479, 0.003], [8.299, 2.166, 10.275], [6.254, 8.371, 4.831]], "O": [[3.845, 7.676, 8.005], [4.021, 10.045, 7.395], [4.935, 1.317, 1.694], [2.651, 2.409, 2.816], [3.61, 8.645, 5.115], [0.642, 2.091, 0.513], [3.206, 5.081, 7.743], [9.032, 4.072, 7.617], [0.17, 5.424, 4.684], [5.655, 0.632, 9.187], [2.215, 6.491, 10.299], [9.327, 7.989, 5.116], [10.173, 9.867, 2.802], [8.397, 3.747, 4.503], [3.136, 7.955, 2.185], [9.912, 1.43, 8.032], [7.561, 10.103, 1.817], [8.335, 7.539, 2.237], [6.509, 9.765, 7.004], [3.132, 3.958, 5.467], [5.607, 1.156, 4.368], [6.14, 4.737, 8.137], [4.454, 5.808, 9.808], [2.991, 3.782, 0.69], [0.044, 2.463, 2.979], [8.614, 4.871, 2.216], [7.35, 9.038, 9.638], [0.695, 2.649, 5.807], [4.316, 2.605, 7.831], [8.875, 9.473, 7.61], [3.224, 1.523, 5.375], [3.147, 0.745, 10.175], [5.373, 9.268, 2.581], [2.177, 1.253, 8.022], [9.372, 7.05, 7.678], [9.856, 7.5, 0.031], [7.526, 2.037, 2.693], [1.657, 9.237, 0.692], [7.716, 5.992, 6.195], [6.179, 5.706, 3.846], [1.624, 6.864, 6.318], [5.257, 6.684, 1.729], [4.91, 3.49, 3.3], [1.426, 3.808, 8.807], [5.835, 3.582, 5.711], [9.351, 5.034, 9.962], [7.308, 2.099, 7.401], [0.638, 7.482, 3.007], [9.014, 0.839, 5.422], [5.852, 3.9, 1.124], [6.407, 7.259, 7.91], [3.036, 6.159, 4.122], [4.661, 8.608, 0.138], [1.155, 10.028, 5.852], [9.556, 10.163, 10.099], [1.187, 8.9, 8.541], [2.448, 10.225, 3.075], [4.784, 6.153, 6.074], [0.953, 4.744, 2.361]]}}, "run_times": ["melt and quench on the learned potential PET-MAD-S 1.6 (with VASP's single points, to correct its pressure), 5 runs (99 to 102 atoms): 5,836 to 6,720 s each on 4 vCPUs (AMD EPYC).", "r²SCAN+rVV10 relaxation in VASP, 6 runs (99 to 102 atoms): 244 to 546 s each on 16 vCPUs (AMD EPYC, Intel Xeon).", "r²SCAN response to a field in VASP, 4 runs (99 to 102 atoms): 622 to 1,605 s each on 16 vCPUs (AMD EPYC, Intel Xeon).", "r²SCAN+rVV10 force constants in VASP, 4 runs (99 to 102 atoms): 482 to 753 s each on 16 vCPUs (AMD EPYC).", "r²SCAN+rVV10 elastic constants in VASP, 6 runs (99 to 102 atoms): 681 to 1,346 s each on 16 vCPUs (AMD EPYC, Intel Xeon).", "HSE06 levels in VASP, 4 runs (99 to 102 atoms): 141 to 233 s each on 16 vCPUs (AMD EPYC, Intel Xeon).", "r²SCAN optical spectrum in VASP, 4 runs (99 to 102 atoms): 379 to 750 s each on 16 vCPUs (AMD EPYC, Intel Xeon).", "melt and quench on the learned potential PET-MAD-S 1.6 (102 atoms): 3,575 s on 4 vCPUs (Intel Xeon)."]}